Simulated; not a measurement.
{"formula": "Ag3Al5", "space_group": "C2/m", "property": "Bader charges", "method": {"name": "r²SCAN, with Bader's analysis of the density", "program": "our DFT code", "known_error": "In our tests on over 100 crystals, our DFT code's and VASP's mean charges of an element differed by 0.01 e in the median, and by about 0.3 e at most, in perchlorates, where our DFT code's match a calculation with all the electrons."}, "notes": ["Sites are numbered by element in the order of the structure's list, and are given only where an element's atoms differ by 0.05 e or more.", "A Bader charge is not an oxidation state: in a salt it's usually smaller, and in an alloy it also counts how the atoms share the space.", "Our own script averages the atoms' charges, and gives any maximum of the density on a bond between two like atoms of a non-metal or metalloid to those atoms.", "Electrons between the atoms, as in an electride, count as an atom's unless the density has a maximum there."], "caution": "The crystal's structure or ground state is in some doubt; see the notes after the results.", "structure": {"cell": {"a": 12.233, "b": 2.933, "c": 9.025, "beta": 125.78}, "sites": [["Ag", "2a", 0, 0, 0], ["Ag", "4i", 0.2431, 0, 0.7459], ["Al", "2d", 0, 0.5, 0.5], ["Al", "4i", 0.1266, 0, 0.3746], ["Al", "4i", 0.3788, 0, 0.1264]], "relaxed_in": "r²SCAN", "starting_structure": "a calculated one from the Alexandria database"}, "values": {"mean_charges_e": {"Ag": -0.88, "Al": 0.53}, "charges_of_unlike_sites_e": {"Ag1": -0.8, "Ag2": -0.92, "Al1": 0.17, "Al2": 0.51, "Al3": 0.72}, "mean_basin_volumes_Å3": {"Ag": 20.6, "Al": 13.9}}, "ground_state": {"method": "r²SCAN", "program": "our DFT code", "energy_above_hull_meV_per_atom": 36, "magnetic_order": "none"}, "notes_on_the_results": {"notes": ["The remaining notes are on the crystal's structure and ground state.", "Another structure of this formula, one from Alexandria in space group Cm, lies 25 meV per atom below the crystal."]}, "run_times": {"this_property": ["Our DFT code, r²SCAN single point with Bader charges (8 atoms, 735 k-points): 8 s on 16 vCPUs (AMD EPYC)."]}}